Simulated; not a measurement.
{"property": "binding of a point defect to a dislocation", "host": "Si", "host_structure": "diamond-cubic", "dislocation": "90° Shockley partial", "burgers_vector": "1/6⟨112⟩, 2.22 Å long", "line": "⟨110⟩", "glide_plane": "{111}", "form": "glide set, with the single-period reconstruction, which in r²SCAN lies 0.06 eV/Å above the lowest form found", "defect": "Au in place of Si", "series": ["Substitutes for Si, and its vacancy, at the 90° Shockley partial (single period) in Si, by defect", "Au in place of Si at the dislocations of Si, by dislocation", "Substitutional Au at the 90° Shockley partial (single period) in diamond-cubic elements, by host"], "definition": "The defect's energy in the perfect crystal less that at its best place found at the core, each over the same cell without it, so that a positive value means attraction. The defect is defined by the atoms added and removed, and may take any shape. The main value has the Fermi level at the middle of each method's own gap, and on each side the charge that HSE06 makes stable there, among those found. The cores' own bands keep their filling.", "cell": "A periodic cell of 576 atoms, 15.4 Å long along the line, has two straight dislocations of opposite sign, joined by a ribbon of intrinsic stacking fault. Each lies 19 Å from the nearest other, and the cell was strained to cancel its mean stress, except along the line. One dislocation takes the defect.", "method": "Plane-wave PAW DFT in our DFT code, at 0 K, with no vibrations or spin–orbit coupling. Every run has a cutoff of 330 eV (the middle of its fade, and below the program's default for many elements) and Gaussian smearing of 0.01 eV. r²SCAN relaxed the structures, at its own lattice. The values in HSE06 and a dielectric-dependent r²SCAN hybrid (8.5% exact exchange, which is 1/ε∞ in r²SCAN) are single points on those. Each supercell's energy follows our DFT code's search for lower electronic states, magnetic ones included. The reference is a perfect supercell of 576 atoms with the same length along the line. Forces are under 0.02 eV/Å, at the k-point (¼, ¼, ¼). Charged cells have Kumagai and Oba's correction, with r²SCAN's static permittivity (a mean of 11.7), and the two cells are aligned by the potential at the atoms farthest from the cores. A charge counts only where our own test finds its carriers bound to the defect, and not spread through the cell or along a core. A carrier that only a hybrid's own relaxation would trap is missed.", "search": "At the core the learned potential PET-MAD made 64 relaxations, from unlike sites and from random leaps. At each charge of the main search another learned potential relaxed 44 starts. DFT relaxed 15 structures: the lowest of those and some sites picked for their strain or bonding, and at other charges its own lowest and some with a bond opened. The perfect crystal was searched likewise, with 11 in DFT.", "known_errors": "This kind of calculation missed its small check against measurements. In Si, r²SCAN binds neutral O 44% and neutral B 90% more strongly than measured, and neutral Au 53% more weakly, though measurements average over sites. A weaker check of sites, mostly against images of nitride alloys, passed with 9 of 10: in eight cases in GaN, AlN and diamond (four from one experiment) r²SCAN puts the solute on the observed side of the core, as its size alone would, and in GaN it picks the dislocation that gathers more Al, but not the one that gathers more Mg. Binding energies in other hosts, and the charge levels, are unchecked. In 15 repeats, a cell with 1.8 times the atoms changed r²SCAN's binding by 0.025 eV (3%) on average, and by up to 0.08 eV (20%) for a charged dopant in GaAs. In 5, a longer line changed it by 0.016 eV (1%) on average. In 29 random cases, two searches from different seeds, one twice as wide and neither with exchanges of atoms, gave main values within 0.05 eV in 25. For a vacancy and an interstitial in SiC they differed by 0.6 and 0.7 eV (19 and 66%). In 6 cases the energy at some charge differed by over 0.1 eV, so the other charges and the levels are less sure. On 67 bindings in 14 semiconductors, r²SCAN in VASP differed by 0.024 eV (2%) on average, and at most by 0.18 eV (43%), for Cu in InP. That leaves out five in which VASP ended in another spin state, and those in which it gave no value. In 58 tests of r²SCAN, PBEsol and RPBE on small cells, these settings gave forces within 0.5% of those at 600 eV with the default cores.", "doubts": ["Some of these results are doubtful; see the notes after them."], "charge": {"at_the_core": 0, "in_the_perfect_crystal": 0}, "binding_energy_eV": {"r²SCAN": 1.48, "HSE06": 1.6, "dielectric-dependent r²SCAN hybrid": 1.52}, "agreement": "All find attraction. They span 0.12 eV, or 8% of their mean size.", "by_charge": {"+3": {"r²SCAN at the core": "leaves holes in a band", "r²SCAN in the perfect crystal": "4 Si at 2.43–2.44 Å, 0.0 μB, and metastable, as freeing carriers to a band gains 0.34 eV"}, "+2": {"r²SCAN at the core": "not calculated", "r²SCAN in the perfect crystal": "4 Si at 2.43–2.44 Å, 1.0 μB, and metastable, as freeing carriers to a band gains 0.12 eV"}, "+1": {"r²SCAN at the core": "4 Si at 2.40–2.50 Å, 0.0 μB", "r²SCAN in the perfect crystal": "4 Si at 2.42 Å, 0.0 μB", "binding_eV": {"r²SCAN": 1.46, "HSE06": 1.62}}, "0": {"r²SCAN at the core": "4 Si at 2.39–2.47 Å, 1.0 μB", "r²SCAN in the perfect crystal": "4 Si at 2.42 Å, 3.0 μB", "binding_eV": {"r²SCAN": 1.48, "HSE06": 1.6}}, "−1": {"r²SCAN at the core": "4 Si at 2.37–2.44 Å, 0.0 μB", "r²SCAN in the perfect crystal": "4 Si at 2.39 Å, 0.0 μB", "binding_eV": {"r²SCAN": 1.6, "HSE06": 1.68}}, "−2": {"r²SCAN at the core": "not calculated", "r²SCAN in the perfect crystal": "4 Si at 2.37 Å, 1.0 μB, and metastable, as freeing carriers to a band gains 0.17 eV"}}, "charge_levels": {"about": "Transitions between the charges that count, in eV above the perfect crystal's valence edge, so with no shallow, hydrogen-like ones. HSE06 has only the charges that r²SCAN makes stable in or near its gap, at the core or in the crystal. The core's are given only within the window in which the clean core stays neutral, as judged by the clean array's bands and by opening a bond to trap two carriers.", "r²SCAN": {"crystal's_gap": 0.77, "in_the_perfect_crystal": {"+1/0": 0.14, "0/−1": 0.5}, "window": [0.08, 0.59], "at_the_core": {"+1/0": 0.12, "0/−1": 0.38}, "binding_eV_with_the_Fermi_level_at_the_window's_ends": [1.46, 1.6]}, "HSE06": {"crystal's_gap": 1.15, "in_the_perfect_crystal": {"+1/0": 0.26, "0/−1": 0.67}, "window": [0.1, 0.98], "at_the_core": {"+1/0": 0.28, "0/−1": 0.59}, "binding_eV_with_the_Fermi_level_at_the_window's_ends": [1.62, 1.68]}}, "by_place": {"about": "r²SCAN's binding at each unlike place that it relaxed, with the charge −1 there and in the perfect crystal.", "columns": ["x from the core's middle (Å)", "y", "the clean site's volume (% over the crystal's)", "nearest atoms", "binding (eV)"], "rows": [[1.2, -0.5, -1.2, "4 Si at 2.37–2.44 Å", 1.6], [-0.9, -0.5, 0.0, "4 Si at 2.37–2.44 Å", 1.44], [2.2, 0.5, 0.8, "4 Si at 2.35–2.45 Å", 1.06], [-2.0, 0.5, 1.1, "4 Si at 2.35–2.46 Å", 1.05], [0.5, 3.5, 6.3, "4 Si at 2.41–2.44 Å", 0.67], [-0.5, -3.7, -6.1, "4 Si at 2.35–2.38 Å", 0.14], [-8.3, 9.9, 0.0, "4 Si at 2.39 Å", 0.12, "between the dislocations"]]}, "structures_in_r²SCAN": {"about": "Of the main states. Atoms are given in Å from the guest, with z along the line, and at the core y normal to {111}. The crystal's nearest neighbours are 2.36 Å apart. A Löwdin charge depends on its basis, and suits only a comparison of the two places.", "clean_core": {"period_ang": 3.85, "in_7.70_ang_of_line": {"rings_of_3_4_5_or_7_atoms": {"5": 2, "7": 6}, "atoms_without_their_four_usual_neighbours": {}}, "shortest_and_longest_bonds_ang": {"Si–Si": [2.31, 2.45]}, "least_and_greatest_bond_angle_deg": [97, 134]}, "at_the_core": {"ang_from_the_core's_middle": 1.2, "side": "level with its middle", "clean_site's_Voronoi_volume_percent_over_the_crystal's": -1.2, "clean_site's_neighbours": {"Si": 4}, "electron's_potential_energy_at_the_clean_site_over_the_far_atoms'_eV": -0.08, "nearest_atoms": "4 Si at 2.39–2.47 Å", "ang_off_its_site": 0.18, "host_atoms_that_moved_over_0.3_bonds": 0, "Lowdin_charge_e": 0.69, "moment_added_to_the_cell_muB": 1.0, "guest's_Hirshfeld_moment_muB": 0.15, "atoms": ["Au 0.00 0.00 0.00", "Si 0.91 0.89 2.02", "Si 1.25 0.77 -1.95", "Si 0.52 -2.36 -0.42", "Si -2.15 -0.14 1.22", "Si -3.04 0.80 -0.76", "Si -2.11 -0.11 -2.82", "Si -1.61 -3.22 -0.54", "Si 0.69 3.22 1.61", "Si 3.24 0.09 1.72", "Si 0.14 -0.11 -3.76", "Si 1.57 -3.07 1.55", "Si -2.61 -2.41 1.40", "Si 0.74 3.12 -2.25", "Si -0.49 3.91 -0.37", "Si 0.05 -0.08 4.02", "Si 3.48 0.09 -2.15", "Si 1.63 -3.17 -2.29"]}, "in_the_perfect_crystal": {"nearest_atoms": "4 Si at 2.42 Å", "ang_off_its_site": 0.0, "host_atoms_that_moved_over_0.3_bonds": 0, "Lowdin_charge_e": 0.69, "moment_added_to_the_cell_muB": 3.0, "guest's_Hirshfeld_moment_muB": 0.56, "relaxation_volume_from_the_cell's_pressure_ang3": 3.2, "atoms": ["Au 0.00 0.00 0.00", "Si 1.14 -0.81 1.97", "Si 0.00 2.42 0.00", "Si 1.14 -0.81 -1.98", "Si -2.28 -0.81 0.00", "Si 0.00 0.00 3.85", "Si 0.00 0.00 -3.86", "Si -1.11 3.15 1.93", "Si 2.23 3.15 0.00", "Si -3.34 0.00 1.93", "Si 3.34 0.00 -1.93", "Si 3.34 0.00 1.93", "Si -2.23 -3.15 0.00", "Si 1.12 -3.15 1.93", "Si -1.11 3.15 -1.93", "Si -3.34 0.00 -1.93", "Si 1.12 -3.15 -1.93"]}}, "notes_on_the_results": {"doubts": ["Neutral Au's strongest r²SCAN binding at the two partials' lowest forms is 53% below the measured 2.7 eV."]}, "run_times": ["r²SCAN relaxation of the host alone in the dipole's cell, with a search for lower electronic states, in our DFT code (576 atoms): 340 s on 32 vCPUs (AMD EPYC).", "a search of a defect's sites and shapes, with the learned potential PET-MAD, 2 runs (576 atoms): 183 to 245 s each on 16 vCPUs (AMD EPYC).", "r²SCAN relaxation of the defect in the dipole's cell, with a search for lower electronic states, in our DFT code, 15 runs (576 atoms): 38 to 92 s each on one H100.", "relaxations with a learned potential, and not DFT, 10 runs (576 atoms): 6 to 9 s each on one shared H100.", "HSE06 single point of the defect in the dipole's cell, with a search for lower electronic states, in our DFT code, 3 runs (576 atoms): 52 to 54 s each on one H100.", "HSE06 single point of the host alone in the dipole's cell, with a search for lower electronic states, in our DFT code (576 atoms): 47 s on one H200.", "r²SCAN relaxation of carriers that the clean core traps, in the dipole's cell, with a search for lower electronic states, in our DFT code, 2 runs (576 atoms): 328 to 1,663 s each on 32 vCPUs (AMD EPYC).", "dielectric-dependent r²SCAN hybrid single point of the defect in the dipole's cell, with a search for lower electronic states, in our DFT code (576 atoms): 70 s on one H100.", "dielectric-dependent r²SCAN hybrid single point of the host alone in the dipole's cell, with a search for lower electronic states, in our DFT code (576 atoms): 59 s on one H200.", "r²SCAN relaxation of the host alone in the perfect supercell, with a search for lower electronic states, in our DFT code (576 atoms): 321 s on 32 vCPUs (AMD EPYC).", "r²SCAN relaxation of the defect in the perfect supercell, with a search for lower electronic states, in our DFT code, 9 runs (576 atoms): 715 to 1,424 s each on 32 vCPUs (AMD EPYC).", "r²SCAN relaxation of the defect in the perfect supercell, with a search for lower electronic states, in our DFT code, 2 runs (576 atoms): 53 to 56 s each on one H100.", "HSE06 single point of the defect in the perfect supercell, with a search for lower electronic states, in our DFT code, 3 runs (576 atoms): 54 to 78 s each on one H100.", "HSE06 single point of the host alone in the perfect supercell, with a search for lower electronic states, in our DFT code (576 atoms): 47 s on one H100.", "HSE06 single point of the defect in the perfect supercell, with a search for lower electronic states, in our DFT code, 3 runs (576 atoms): 53 to 64 s each on one H200.", "dielectric-dependent r²SCAN hybrid single point of the defect in the perfect supercell, with a search for lower electronic states, in our DFT code (576 atoms): 96 s on one H200.", "dielectric-dependent r²SCAN hybrid single point of the host alone in the perfect supercell, with a search for lower electronic states, in our DFT code (576 atoms): 56 s on one H200."]}